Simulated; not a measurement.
{"material": "amorphous Hf₆₂Ta₃₈ oxide", "nominal_atomic_percent": {"Hf": 19.44, "O": 68.65, "Ta": 11.91}, "how_its_cells_were_made": "The learned potential PET-MAD-S 1.6 cooled 6 melts of about 100 atoms (starting temperature 4400 to 4500 K) at 97 to 99 K/ps, with its pressure corrected to DFT's, to 45% of their starting temperature, and then to 300 K in a few ps. VASP, in r²SCAN+rVV10 without spin, then relaxed each glass's atoms and volume at 0 K. Springs kept the hot anions from pairing. So fast a quench leaves more disorder than a real glass has, and the composition may really crystallise or unmix.", "cell": "Number 6 of 6. One cell's values scatter about the glass's.", "atoms_in_the_cell": {"Hf": 19, "O": 68, "Ta": 12}, "structure": {"method": "A learned potential's quench, last relaxed in r²SCAN+rVV10 by our DFT code.", "cubic_cell_side_angstrom": 10.819, "positions_angstrom": {"Hf": [[0.06, 2.14, 4.23], [3.66, 6.93, 8.64], [8.88, 9.65, 4.48], [8.56, 8.14, 0.33], [0.21, 6.22, 9.22], [3.93, 1.39, 0.02], [9.38, 8.74, 7.84], [2.2, 2.97, 8.26], [3.2, 9.11, 3.25], [8.65, 1.7, 1.88], [9.93, 6.58, 5.52], [7.51, 3.47, 5.02], [8.77, 4.33, 10.59], [3.53, 10.26, 7.59], [0.71, 10.18, 1.62], [3.52, 5.01, 0.04], [6.19, 10.39, 2.53], [3.86, 1.75, 4.7], [4.42, 4.4, 6.48]], "O": [[0.28, 2.21, 8.47], [2.05, 3.39, 10.35], [3.23, 1.25, 8.98], [9.04, 4.81, 5.75], [1.9, 1.19, 4.56], [7.93, 7.21, 7.08], [5.06, 10.8, 0.79], [3.31, 4.75, 4.7], [10.58, 8.96, 5.95], [10.07, 8.9, 1.35], [8.54, 0.66, 10.82], [4.48, 6.62, 10.42], [2.77, 8.59, 8.21], [8.87, 2.71, 9.2], [10.17, 2.83, 0.54], [5.79, 7.16, 8.44], [6.75, 9.72, 4.44], [4.31, 2.78, 3.0], [5.36, 9.09, 6.66], [10.35, 5.43, 0.11], [4.95, 9.95, 9.14], [7.84, 6.33, 10.33], [0.66, 6.0, 4.47], [4.66, 3.27, 0.39], [4.69, 0.63, 6.22], [4.95, 5.34, 1.76], [6.08, 1.54, 10.07], [4.39, 0.04, 3.53], [1.7, 0.18, 7.1], [8.34, 10.7, 2.76], [10.23, 0.35, 4.87], [6.56, 1.64, 2.34], [8.94, 2.75, 3.67], [7.24, 1.38, 5.21], [0.66, 0.38, 10.64], [7.8, 9.08, 9.33], [8.18, 9.72, 6.42], [2.21, 4.81, 1.57], [3.54, 4.69, 8.45], [10.57, 7.05, 7.37], [7.56, 7.05, 1.92], [2.54, 9.53, 1.44], [7.02, 9.41, 0.82], [2.43, 1.62, 1.4], [8.01, 2.95, 6.99], [6.84, 4.25, 9.39], [10.77, 1.26, 2.29], [0.71, 4.57, 7.96], [10.01, 7.94, 9.64], [5.17, 8.41, 2.57], [2.07, 6.28, 9.8], [9.92, 10.59, 8.37], [4.2, 6.55, 6.58], [8.98, 7.72, 4.26], [5.45, 3.18, 5.25], [1.0, 3.59, 3.12], [7.64, 3.48, 1.16], [1.14, 9.59, 3.54], [9.14, 5.15, 8.52], [5.26, 2.9, 7.76], [3.0, 2.86, 6.44], [6.37, 5.22, 6.83], [6.97, 0.52, 8.0], [2.93, 7.08, 3.19], [2.86, 9.39, 5.4], [10.77, 2.89, 6.02], [6.15, 6.87, 4.58], [6.67, 4.58, 3.39]], "Ta": [[1.14, 10.23, 5.49], [5.98, 6.69, 2.69], [9.89, 3.55, 7.51], [5.95, 7.34, 6.37], [10.06, 1.02, 9.67], [1.18, 2.99, 1.26], [6.48, 10.4, 10.01], [7.24, 5.94, 8.54], [2.14, 5.43, 3.51], [5.76, 3.46, 2.08], [6.79, 2.45, 8.52], [6.54, 10.77, 6.13]]}}, "density": {"method": "The volume that VASP's r²SCAN+rVV10 gave after the learned potential's quench.", "known_error": "It was 4% from the measured density (root mean square) in 45 oxide glasses and dense films.", "g_per_cm3": 8.72}, "thermal_conductivity": {"method": "Calculated by the harmonic theory of Allen and Feldman, in r²SCAN+rVV10 without spin, by our plane-wave PAW DFT code. That relaxed the cell's atoms again at its volume, to 0.003 eV/Å, and found its force constants by perturbation theory, at 500 eV and Γ. They were interpolated to 4×4×4 wavevectors, with the long-ranged forces of the Born charges. A mode's diffusivity sums its couplings to the others by the heat flux, and we gave that sum's delta function a Gaussian's standard deviation of 1.1 meV, which is four spacings of the lower half of the modes. The modes have Bose–Einstein statistics, and the structure is frozen at every temperature. Anharmonicity, the long free paths of sound waves, any electrons' heat and a film's interfaces are left out.", "known_error": "It usually reads low, and it failed its check on films. For about 55 bulk oxide glasses at room temperature, it gave a median 0.8 of the measured value, and 0.65 to 1.1 for eight in ten. About a quarter of those were measured as diffusivities, which we multiplied by our own heat capacities. For 19 oxide and nitride films the median was 0.8 too, but that range was 0.5 to 1.6, and it predicted the changes between one laboratory's films no better than assuming none. In–Zn and In–Ga–Zn oxides read 0.45 to 0.75, and no oxide of Hf or Zr could be checked. Other temperatures are nearly unchecked, and the cold values can be much lower still, as Si₃N₄'s was at 100 K.", "at_300_k_w_per_m_k": 0.766, "along_x_y_and_z_at_300_k_w_per_m_k": [0.73, 0.75, 0.818], "by_temperature_w_per_m_k": {"100 K": 0.38, "150 K": 0.517, "200 K": 0.625, "250 K": 0.706, "300 K": 0.766, "400 K": 0.844, "500 K": 0.888, "600 K": 0.916}}, "dielectric_response": {"method": "Perturbation theory in r²SCAN+rVV10 by our DFT code, on a shifted 2×2×2 mesh, with the ions' part from the harmonic modes at Γ. One soft mode can dominate that part in a cell.", "known_error": "These weren't themselves checked against measurements. In 356 oxide cells both constants were a median 2% above those of a method in VASP, whose static constant erred by about 25% against measured oxides. That one was 1.6 to 1.8 times too high for five of nine films with much La or Zr, and only 0.4 to 0.6 of the four highest measured constants, those of Nb₂O₅, SrTa₂O₆, LaLuO₃ and a bismuth borate.", "electronic_dielectric_constant": 4.33, "static_dielectric_constant": 17.7, "mean_born_charges_e": {"Hf": 5.15, "O": -2.44, "Ta": 5.69}}, "run_times": ["r²SCAN+rVV10 relaxation, perturbation theory with a field and Allen–Feldman sums in our DFT code (99 atoms): 1,016 s on 16 vCPUs (AMD EPYC)."]}